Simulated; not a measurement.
{"formula": "Au3In0.25Sc0.75", "space_group": "Pmmn", "property": "random alloy", "of": {"alloy": "Au3In1-xScx", "x": 0.75}, "method": {"name": "r²SCAN on a special quasirandom cell of 64 atoms, at 0 K and without the entropy of mixing", "program": "The DFT code, and icet 4.0 for the arrangement", "known_error": "We have no test on such alloys, and in our tests on six alloys of two metals, the mixing energy missed the measured or fitted one by 17 meV per atom on average, and by 48 in Cu–Au."}, "notes": ["Neither end member was found to have moments, and the cell was calculated without spin.", "The cell holds only 4 In atoms, so it is a rough stand-in for a random alloy.", "The distances are means over each shared site's 12 nearest atoms.", "Our list of phases has no other structure of this formula, so none was compared."], "values": {"mixing_energy_meV_per_atom": 6.6, "interaction_parameter_eV_per_shared_site": 0.14, "formation_energy_eV_per_atom": -0.54, "density_g_per_cm3": 15.02, "volume_Å3_per_atom": 18.06, "volume_above_vegards_law_percent": 0.0, "mean_nearest_neighbour_distances_Å": {"Au–In": 2.97, "Au–Sc": 2.94}}, "structure": {"origin_choice": 2, "cell": {"a": 4.876, "b": 5.884, "c": 5.036}, "sites": [["Au", "2a", 0.25, 0.25, 0.1565], ["Au", "4e", 0.25, 0.0016, 0.6619], [{"In": 0.25, "Sc": 0.75}, "2b", 0.25, 0.75, 0.1577]], "relaxed_in": "r²SCAN", "starting_structure": "one between the relaxed Au3In and ScAu3, both begun in the structure of Au3In, which is a measured one from the Crystallography Open Database"}, "ground_state": {"method": "r²SCAN", "program": "dft", "energy_above_hull_meV_per_atom": 32}, "notes_on_the_results": {"notes": ["Among measured and predicted phases the hull is of ScAu4 (I4/m), AuIn (Cmcm) and ScAu2 (I4/mmm), and lies 25 meV per atom below the end members in this structure, from which the mixing energy is taken.", "The mixing energy takes the end members on the cell's own k-points, and would be 6.5 meV per atom with them on their usual meshes. In our tests on small cells of metals, the k-points left errors of up to 4 meV per atom in the mixing energy.", "The structure is the supercell's average, in Au3In's symmetry, and the atoms lie up to 0.06 Å from its sites. A learned potential took the relaxation's first steps, and DFT finished it.", "The formation energy is relative to fcc Au, tetragonal In and hcp Sc (ferromagnetic in r²SCAN, unlike the real metal; the moments lower it by about 40 meV per atom)."]}, "run_times": {"this_property": ["r²SCAN single point, 17 runs (8 atoms): from 7 s (216 k-points, light settings) to 1.9 min (960 k-points) on 4 vCPUs, summing to 11 min.", "r²SCAN single point, 4 runs (16 atoms, spin-polarised, light settings): from 11 s (108 k-points) to 39 s (5×5×5 k-mesh) on 16 vCPUs, summing to 82 s.", "r²SCAN single point (64 atoms, 120 k-points): 18 min on 32 vCPUs (AMD EPYC).", "r²SCAN relaxation, 3 runs: from 83 s (8 atoms, 256 k-points, 6 steps) to 66 min (64 atoms, 48 k-points, 7 steps) on 16 vCPUs (Intel Xeon), summing to 70 min.", "r²SCAN relaxation, 2 runs (8 atoms, 96 k-points): 10 s (2 steps) and 25 s (6 steps) on 4 vCPUs (AMD EPYC).", "r²SCAN single point with band energies, 2 runs (8 atoms, 300 k-points, bands at 270 k-points): 9 s each on 16 vCPUs (AMD EPYC).", "r²SCAN single point with density of states (8 atoms, 128 k-points, 1,024-point k-mesh for the density of states): 21 s on 4 vCPUs (AMD EPYC).", "r²SCAN+SOC single point with density of states (8 atoms, 128 k-points, 1,024-point k-mesh for the density of states): 63 s on 16 vCPUs (AMD EPYC).", "The learned potential PET-MAD, first guess at the structure, which DFT may not use (8 atoms): 13 s on 4 vCPUs (Intel Xeon).", "The learned potential PET-MAD, relaxations of the shaken end members, with the choice of their supercell (64 atoms): 27 s on 4 vCPUs (Intel Xeon).", "icet and the learned potential PET-MAD, search for a special quasirandom structure, and its relaxation to start DFT from (64 atoms): 31 s on 4 vCPUs (Intel Xeon).", "Together these used 30 vCPU-hours.", "Of these, the runs added for a random alloy's supercell used 29 vCPU-hours.", "Its runs, timed or not, include those on its pure end members."]}}